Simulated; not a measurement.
{"material": "amorphous Ge₆₉Bi₂₄Al₇ oxide", "family": "optical oxide films and glasses", "design": {"base": "Ge", "second": "Al", "second_percent": 7, "third": "Bi", "third_percent": 24, "fourth": null, "fourth_percent": 0}, "nominal_atomic_percent": {"Al": 2.46, "Bi": 8.44, "Ge": 24.25, "O": 64.85}, "method": "One cell of this glass, which learned potentials quenched from the melt and DFT then relaxed. One cell's values scatter about the glass's. Springs kept the hot anions from pairing. So fast a quench leaves more disorder than a real glass has, and the composition may really crystallise or unmix. VASP then calculated the cells in r²SCAN+rVV10 at one k-point, without spin. A cell counts as relaxed if no force is over 0.15 eV/Å. A learned potential proposes how the ions follow a strain or a field, and directions in which it slides are pinned. That can leave one cell's modulus a fifth too high. The moduli are Voigt's averages, an upper bound. Neighbours are counted within 1.32 times the cation's usual distance to its three nearest anions, and their means are over the cations. The mean bond length averages each kind of bond's median. The formation energy is from the elements' crystals and molecules, whose runs had their own cutoff and k-meshes, with no correction. The electrons' responses are plain r²SCAN's. ε∞ and the Born charges are from our DFT code, by perturbation theory on a 3×3×3 mesh, and the ions' part of κ from its r²SCAN+rVV10 forces at one k-point. For the charges and the ions' part, our DFT code first relaxed each cell's atoms and volume again, in r²SCAN+rVV10. ε∞, the other values and any relaxed structure shown are of the cells as VASP had relaxed them. The spectrum is VASP's, of independent electrons on a 2×2×2 mesh, with the empty bands raised by HSE06's shift. Tauc's line is fitted where α is 30,000 to 200,000 per cm, and no gap is given where it ends well below the cells' lowest transitions. The index is at 633 nm, from our DFT code's ε∞, with that spectrum's dispersion.", "check_against_measurements": {"summary": "Against measurements on dense films and bulk glasses of oxides and oxynitrides, this method's mean error, and its root-mean-square error in a change, were: density 1% low and 5% (45 cases); Young's modulus 18% low and 21% (29 cases); index 1% high and 3% (34 cases); dielectric constant κ 3% low and 37% (76 cases); Tauc gap 13% low and 23% (31 cases, and 1 with no value). Over amorphous materials of all sorts, they were 1% high and 2% for 50 bond lengths, and 1% high and 13% for 53 coordination numbers. No formation energy or thermal conductivity was compared. Those cases had ε∞, the Born charges and the forces from VASP, so the index and κ with our DFT code's haven't been compared with measurements.", "properties": {"density": {"bar": "met", "least_change_taken_as_resolved": "12%"}, "Young's modulus": {"bar": "missed, with an error in a change of 21% (23% among films), against a bar of 11% and 64% for predicting no change", "least_change_taken_as_resolved": "26%"}, "refractive index": {"bar": "missed, with an error in a change of 4.1% among films, against a bar of 3.5% and 19% for predicting no change", "least_change_taken_as_resolved": "7%"}, "dielectric constant κ": {"bar": "missed, with an error in a change of 37% (45% among films), against a bar of 15% and 90% for predicting no change", "least_change_taken_as_resolved": "57%"}, "Tauc gap": {"bar": "missed, with an error in a change of 23%, against a bar of 9% and 39% for predicting no change", "least_change_taken_as_resolved": "26%"}, "mean bond length": {"bar": "missed, with an error in a change of 2.7% among films, against a bar of 2% and 22% for predicting no change", "least_change_taken_as_resolved": "4%"}, "mean coordination number": {"bar": "missed, with an error in a change of 13% (15% among films), against a bar of 10% and 69% for predicting no change", "least_change_taken_as_resolved": "17%"}}}, "atoms_in_the_cell": {"Al": 3, "Bi": 9, "Ge": 24, "O": 66}, "density_g_per_cm3": 5.216, "youngs_modulus_gpa": 55.842, "mean_coordination": 4.333, "mean_bond_length_angstrom": 1.922, "formation_energy_ev_per_atom": -1.758, "static_dielectric_constant": 9.926, "refractive_index": 1.877, "tauc_gap_ev": 4.311, "bulk_modulus_gpa": 34.213, "shear_modulus_gpa": 22.737, "electronic_dielectric_constant": 3.401, "hse06_gap_between_levels_at_gamma_ev": 3.845, "failures": [], "structure_from_the_learned_potential": {"cubic_cell_side_angstrom": 11.633, "positions_angstrom": {"Al": [[6.654, 2.513, 1.82], [10.412, 6.062, 6.701], [6.105, 5.301, 10.26]], "Bi": [[8.126, 3.521, 7.608], [3.028, 5.942, 0.026], [10.649, 9.564, 8.557], [3.204, 1.076, 0.352], [9.352, 0.492, 10.892], [9.118, 9.23, 1.772], [0.724, 9.487, 0.071], [5.714, 10.52, 0.931], [9.317, 5.514, 3.396]], "Ge": [[5.113, 5.051, 2.911], [3.215, 7.53, 8.212], [1.082, 10.327, 4.743], [0.39, 0.226, 2.124], [8.705, 11.605, 5.155], [3.533, 11.567, 6.417], [0.928, 4.722, 4.887], [2.413, 7.672, 5.218], [11.305, 6.463, 0.608], [6.303, 7.191, 0.949], [5.49, 8.158, 3.871], [10.334, 1.266, 7.712], [0.513, 6.48, 9.271], [9.975, 8.802, 5.148], [5.779, 1.102, 4.615], [5.069, 4.128, 5.936], [2.179, 3.713, 2.032], [7.458, 8.206, 9.041], [6.318, 2.297, 10.283], [9.491, 1.983, 2.77], [3.856, 3.545, 8.792], [4.804, 10.119, 9.194], [6.221, 6.856, 6.625], [1.627, 2.401, 7.335]], "O": [[8.418, 10.536, 0.185], [5.767, 2.616, 5.552], [5.399, 6.808, 2.592], [11.065, 1.68, 2.028], [4.914, 2.194, 9.178], [5.307, 8.465, 0.349], [3.819, 4.125, 7.124], [3.091, 1.541, 6.917], [6.028, 1.326, 2.938], [8.935, 5.291, 7.112], [7.394, 7.885, 7.314], [8.335, 2.164, 1.468], [5.807, 5.638, 0.325], [3.6, 4.874, 2.055], [9.089, 8.509, 9.476], [7.071, 3.885, 9.784], [2.129, 5.982, 4.986], [2.339, 6.351, 9.26], [3.643, 8.769, 9.34], [2.102, 10.622, 6.125], [10.27, 7.8, 6.529], [6.772, 6.778, 9.731], [4.548, 10.774, 7.582], [3.974, 8.264, 4.71], [6.512, 7.228, 4.944], [3.838, 11.163, 1.543], [1.017, 4.126, 3.257], [7.457, 1.089, 9.945], [10.609, 8.1, 0.567], [2.112, 7.969, 6.929], [7.954, 7.319, 1.365], [10.534, 5.391, 1.721], [9.636, 1.126, 6.108], [4.563, 11.095, 10.585], [2.139, 3.148, 8.872], [6.485, 4.092, 2.614], [2.731, 2.11, 2.208], [10.957, 5.437, 5.08], [11.059, 10.509, 10.447], [7.056, 0.367, 5.519], [4.617, 6.989, 7.32], [5.744, 2.377, 0.305], [9.462, 3.366, 3.794], [1.272, 0.191, 0.608], [0.45, 1.146, 7.643], [6.468, 9.614, 9.313], [1.866, 4.18, 0.367], [4.363, 0.131, 4.901], [9.873, 7.856, 3.71], [8.582, 9.871, 5.375], [11.372, 5.699, 10.638], [1.345, 6.948, 0.913], [9.146, 0.39, 3.508], [0.068, 5.753, 7.802], [11.209, 10.321, 1.82], [11.063, 10.222, 5.284], [0.419, 8.195, 9.557], [4.437, 4.81, 9.846], [9.967, 2.838, 8.353], [6.133, 9.452, 2.999], [1.088, 3.41, 6.019], [1.254, 0.027, 3.64], [1.349, 8.655, 4.241], [6.364, 5.083, 6.68], [9.607, 0.018, 8.68], [4.536, 5.005, 4.55]]}}, "structure_relaxed_by_dft": {"cubic_cell_side_angstrom": 11.487, "positions_angstrom": {"Al": [[6.532, 2.421, 1.71], [10.182, 6.013, 6.506], [6.106, 5.184, 10.31]], "Bi": [[8.057, 3.294, 7.307], [3.038, 5.986, 0.031], [10.668, 9.428, 8.46], [3.197, 1.044, 0.202], [9.244, 0.482, 10.726], [8.994, 9.178, 1.785], [0.805, 9.356, 0.164], [5.678, 10.425, 1.058], [9.075, 5.478, 3.453]], "Ge": [[5.164, 5.097, 2.769], [3.153, 7.342, 8.137], [0.985, 10.166, 4.691], [0.436, 0.29, 2.124], [8.435, 0.222, 5.156], [3.443, 11.338, 6.304], [0.915, 4.681, 4.742], [2.443, 7.545, 5.107], [11.114, 6.372, 0.681], [6.375, 7.134, 0.784], [5.595, 8.083, 3.952], [10.272, 1.296, 7.678], [0.439, 6.334, 9.206], [9.585, 8.844, 5.185], [5.468, 1.086, 4.356], [4.768, 4.078, 5.674], [2.257, 3.687, 1.951], [7.491, 7.926, 9.111], [6.281, 2.27, 10.021], [9.35, 2.002, 2.714], [3.812, 3.624, 8.637], [4.82, 9.888, 9.063], [6.189, 6.496, 6.65], [1.651, 2.407, 7.182]], "O": [[8.224, 10.357, 0.031], [4.743, 2.639, 4.748], [5.632, 6.818, 2.627], [10.934, 1.721, 2.009], [4.911, 2.265, 8.87], [5.231, 8.394, 0.441], [3.573, 4.138, 6.942], [3.068, 1.516, 6.667], [5.912, 1.101, 2.693], [8.843, 4.93, 6.36], [7.422, 6.716, 7.833], [8.222, 2.098, 1.37], [5.697, 5.47, 0.545], [3.526, 4.992, 2.125], [9.122, 8.325, 9.404], [7.06, 3.871, 9.674], [2.225, 5.835, 4.846], [2.266, 6.105, 9.128], [3.609, 8.569, 9.295], [1.986, 10.406, 6.106], [9.842, 7.742, 6.505], [6.807, 6.829, 10.349], [4.43, 10.604, 7.513], [3.988, 8.204, 4.633], [6.642, 7.392, 5.22], [3.673, 10.922, 1.419], [1.038, 3.943, 3.174], [7.419, 1.073, 9.624], [10.505, 8.044, 0.623], [2.074, 7.77, 6.829], [7.99, 7.232, 1.371], [10.348, 5.307, 1.799], [9.394, 1.36, 6.126], [4.777, 10.957, 10.4], [2.133, 3.08, 8.77], [6.401, 3.911, 2.637], [2.9, 2.103, 2.082], [10.905, 5.605, 4.877], [11.007, 10.388, 10.344], [6.883, 1.022, 5.41], [4.598, 6.828, 7.294], [5.645, 2.325, 0.182], [9.276, 3.336, 3.792], [1.225, 0.281, 0.56], [0.509, 1.105, 7.513], [6.411, 9.225, 8.73], [1.994, 4.131, 0.262], [4.347, 11.319, 4.8], [9.485, 7.922, 3.734], [8.275, 10.008, 5.562], [11.138, 5.584, 10.575], [1.312, 6.843, 0.98], [8.991, 0.422, 3.503], [11.333, 5.714, 7.74], [11.126, 10.213, 1.897], [10.82, 10.142, 5.266], [0.547, 8.052, 9.523], [4.472, 4.873, 9.684], [9.87, 2.84, 8.364], [6.243, 9.433, 3.132], [0.906, 3.42, 5.963], [1.257, 0.078, 3.671], [1.303, 8.506, 4.167], [6.178, 4.697, 6.571], [9.544, 11.444, 8.523], [4.764, 5.336, 4.488]]}}, "run_times": ["r²SCAN response to a field in our DFT code, 8 runs (97 to 102 atoms): 28 to 37 s each on one H100.", "r²SCAN+rVV10 relaxation in our DFT code, 4 runs (97 to 102 atoms): 57 to 161 s each on 8 vCPUs (AMD EPYC, Intel Xeon).", "r²SCAN+rVV10 force constants in our DFT code, along moves proposed by the learned potential PET-MAD-S 1.6, 4 runs (97 to 102 atoms): 149 to 750 s each on 8 vCPUs (AMD EPYC, Intel Xeon)."]}